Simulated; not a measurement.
{"material": "amorphous Ta₆₅Ni₃₅", "nominal_atomic_percent": {"Ni": 35.0, "Ta": 65.0}, "how_its_cells_were_made": "The learned potential PET-MAD-S 1.6 cooled 6 melts of about 100 atoms (starting temperature 2400 to 2800 K) at 19 to 22 K/ps, with its pressure corrected to DFT's, to 45% of their starting temperature, and then to 300 K in a few ps. VASP, in r²SCAN at one k-point, without spin, then relaxed each glass's atoms and volume at 0 K. So fast a quench leaves more disorder than a real glass has, and the composition may really crystallise or unmix.", "cell": "Number 3 of 6. One cell's values scatter about the glass's.", "atoms_in_the_cell": {"Ni": 35, "Ta": 64}, "structure": {"method": "A learned potential's quench, relaxed in r²SCAN by VASP.", "cubic_cell_side_angstrom": 11.559, "positions_angstrom": {"Ni": [[8.73, 3.07, 5.7], [1.33, 8.59, 10.7], [1.02, 4.14, 7.56], [9.5, 7.82, 0.95], [5.23, 4.34, 2.54], [9.32, 1.93, 9.58], [4.42, 8.52, 7.07], [8.16, 4.97, 7.4], [8.64, 0.04, 10.98], [3.69, 10.52, 8.11], [8.29, 7.28, 4.51], [3.85, 10.82, 1.5], [3.47, 3.06, 7.12], [7.64, 1.5, 1.79], [11.01, 9.04, 2.47], [8.05, 6.3, 11.53], [2.88, 1.21, 9.08], [10.14, 7.12, 10.32], [2.97, 8.45, 1.0], [8.91, 9.29, 8.99], [11.16, 0.52, 11.3], [1.17, 6.84, 4.27], [5.76, 10.67, 9.83], [10.27, 5.97, 8.14], [9.37, 1.17, 6.97], [7.69, 0.19, 8.62], [4.61, 4.68, 4.96], [4.87, 2.99, 9.12], [7.93, 5.78, 2.46], [0.46, 1.69, 7.96], [7.57, 2.61, 8.15], [7.7, 5.06, 4.99], [5.22, 8.98, 0.24], [4.61, 1.07, 10.81], [8.96, 10.21, 6.81]], "Ta": [[2.55, 3.66, 9.51], [1.88, 9.6, 6.21], [2.35, 0.89, 6.44], [2.84, 3.18, 2.87], [6.47, 8.93, 5.04], [0.11, 11.14, 3.8], [11.07, 8.53, 5.21], [10.22, 3.4, 7.65], [4.4, 3.86, 0.23], [3.42, 10.23, 10.66], [0.53, 4.79, 3.12], [11.25, 8.66, 8.26], [10.46, 5.26, 5.54], [7.13, 0.6, 5.96], [0.64, 5.85, 9.77], [5.0, 1.65, 1.83], [2.21, 4.54, 5.38], [8.95, 7.66, 6.76], [5.7, 6.58, 0.75], [5.91, 6.43, 3.73], [4.77, 8.85, 2.81], [6.88, 2.02, 10.49], [10.67, 9.46, 11.08], [9.0, 10.03, 4.36], [2.64, 0.47, 3.35], [6.04, 5.0, 9.56], [6.38, 11.09, 0.7], [3.26, 6.4, 10.89], [7.22, 4.03, 0.86], [1.25, 10.93, 9.1], [4.4, 10.64, 5.44], [9.44, 2.31, 0.54], [10.12, 6.81, 3.09], [10.32, 5.05, 0.76], [10.2, 11.39, 8.98], [9.47, 3.79, 3.23], [0.11, 2.49, 5.05], [0.76, 7.18, 1.09], [4.59, 1.89, 4.95], [2.5, 8.15, 8.64], [3.66, 7.36, 5.15], [9.39, 10.86, 1.7], [3.66, 5.64, 7.79], [6.19, 6.59, 6.78], [0.2, 2.04, 2.07], [9.33, 1.16, 3.99], [2.07, 9.03, 3.35], [5.2, 7.85, 9.48], [6.05, 3.65, 6.68], [6.56, 11.31, 3.42], [5.14, 0.91, 7.84], [7.85, 7.0, 9.16], [6.59, 9.6, 7.75], [1.02, 6.67, 6.84], [1.62, 4.4, 0.56], [7.48, 8.56, 2.25], [6.85, 2.88, 3.81], [2.38, 1.54, 0.25], [7.64, 9.1, 11.01], [11.25, 11.27, 6.44], [3.19, 6.1, 2.45], [1.13, 10.65, 1.12], [8.9, 4.4, 9.98], [0.04, 2.87, 10.32]]}}, "density": {"method": "The volume that VASP's r²SCAN gave after the learned potential's quench.", "known_error": "Against 31 measured amorphous metals it was 3% high on average, and its root-mean-square error in a change was 9%.", "g_per_cm3": 14.7}, "resistivity": {"method": "Calculated by the Kubo–Greenwood formula, in r²SCAN without spin, by our plane-wave PAW DFT code, at 500 eV on a shifted 3×3×3 mesh. The formula's delta function is broadened to a half-width of 0.1 eV at 1/e of its height. The conductivity is averaged over the axes. The structure is VASP's relaxed one, with no thermal motion, so the temperature enters only by the Fermi function. Spin–orbit coupling, localisation beyond the cell, and a real sample's impurities, voids and surfaces are left out.", "known_error": "It narrowly missed our bar on 93 measured amorphous metals with under 40% of Mn, Fe and Co. It was about 10% low on average, and the root-mean-square error of the logarithm was 26% (32% among films), against 53% for one constant. By a split made afterwards, the 71 that are based on transition metals give 21% against 28%, with 83% of clearly different pairs in the right order, where our bar is 85%. All ten that measure over 300 µΩ cm came out at 0.4 to 0.7 of that. Only one of the 93 held nitrogen, and none was a boride or phosphide of an early transition metal.", "at_300_k_microohm_cm": 163.0, "at_other_broadenings_microohm_cm": {"0.05 eV": 167.0, "0.2 eV": 158.0, "0.4 eV": 153.0}, "notes_on_the_results": {"cautions": ["Among the checked alloys that were calculated at 100 to 200 µΩ cm, one constant did as well as this method (22%), so a small difference from another such alloy may not be real."]}}, "density_of_states": {"method": "Our sums over the same levels, in r²SCAN without spin, by our plane-wave PAW DFT code, each broadened by exp(−x²/s²) with s = 0.15 eV, and counting both spins.", "known_error": "It wasn't checked against measurements. A measured Sommerfeld coefficient is larger than the bare one, by the electrons' coupling to vibrations and spins.", "at_the_fermi_level_per_ev_and_atom": 0.85}, "run_times": ["r²SCAN ground state and Kubo–Greenwood sums in our DFT code (99 atoms): 357 s on 16 vCPUs (AMD EPYC)."]}